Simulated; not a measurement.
{"formula": "Cs2BaPbBr6", "space_group": "P2_1/c", "property": "orbital make-up of the electronic states", "method": {"name": "r²SCAN+rVV10, with Löwdin's projections of the states", "program": "our DFT code", "known_error": "In our tests on 61 crystals, our DFT code and VASP agreed within 0.05 eV on a centre and 1 point on a share nine times in ten, but another choice of orbitals often changes a share by 10 to 60% of itself, and typically moves a centre by 0.1 eV, or by 0.3 for an early metal's d and 0.7 for a metal's p."}, "notes": ["Our DFT code projects the states on free atoms' orbitals, made orthogonal by Löwdin's method, and our own script averages over energy, so counts and shares are approximate.", "A shell's centre is the mean energy of the middle 80% of its filled states, over all its element's atoms, and its marks are the means around their 10% and 90% points. Its count includes its share of the bonds, so a formally empty shell has one too.", "Energies are from the valence-band top, and states are counted down to −17 eV. A shell may have gaps between its marks, so its centre is a mean and needn't be a level. Weight in a distant band can pull a mark far out, and the centre too.", "The shares of the highest filled and the lowest empty state are means over any states that are degenerate with them. Those within 0.3 eV can differ, since a flatter band nearby can outweigh that state.", "The rest of the states lies in shells that aren't named, such as most elements' outer s, or in no orbital, as between the atoms. Most metals' empty p shells aren't projected on, so their neighbours' counts and shares take in part of that weight.", "The empty d shell of Ba is projected on for the shares, and not for the counts.", "The empty d shell of Cs isn't projected on, so the other atoms' shares take in part of that weight.", "The d shell of Ba is wide enough to take in part of the neighbours' states, so its weight in the filled states can be too high.", "These states are calculated without spin–orbit coupling, which would split Ba 5p, Br 4p, Cs 5p and Pb 6p.", "The remaining notes are on the crystal's structure and ground state.", "Without spin–orbit coupling, the gap in r²SCAN+rVV10 of a halide of Tl or Pb is typically about 10% too narrow.", "With spin–orbit coupling a gap in r²SCAN+rVV10 is usually too narrow, so it needn't be nearer the real one than the gap without."], "structure": {"cell": {"a": 7.945, "b": 8.725, "c": 14.281, "beta": 123.27}, "sites": [["Cs", "4e", 0.2832, 0.0835, 0.7509], ["Ba", "2a", 0, 0, 0], ["Pb", "2d", 0.5, 0, 0.5], ["Br", "4e", 0.1658, 0.0183, 0.2573], ["Br", "4e", 0.2317, 0.6839, 0.0456], ["Br", "4e", 0.3746, 0.198, 0.0474]], "relaxed_in": "r²SCAN+rVV10", "starting_structure": "a calculated one from the Alexandria database"}, "values": {"filled_shells": {"Cs 5p": {"electrons_per_atom": 6.0, "centre_eV": -6.82, "lower_mark_eV": -6.9, "upper_mark_eV": -6.8}, "Ba 5p": {"electrons_per_atom": 6.0, "centre_eV": -11.39, "lower_mark_eV": -12.2, "upper_mark_eV": -11.3}, "Pb 6s": {"electrons_per_atom": 2.0, "centre_eV": -6.08, "lower_mark_eV": -7.5, "upper_mark_eV": -0.2}, "Pb 6p": {"electrons_per_atom": 1.4, "centre_eV": null, "lower_mark_eV": null, "upper_mark_eV": -2.1}, "Br 4p": {"electrons_per_atom": 5.7, "centre_eV": -1.24, "lower_mark_eV": -2.3, "upper_mark_eV": -0.7}}, "shares_within_0.3_eV_of_the_valence_band_top_percent": {"Br 4p": 78, "Pb 6s": 17, "Ba 5d": 2, "the rest": 3}, "shares_within_0.3_eV_of_the_conduction_band_bottom_percent": {"Pb 6p": 56, "Ba 5d": 16, "Br 4p": 9, "the rest": 18}, "shares_of_the_highest_filled_state_percent": {"Br 4p": 80, "Pb 6s": 18, "the rest": 2}, "shares_of_the_lowest_empty_state_percent": {"Pb 6p": 55, "Ba 5d": 16, "Br 4p": 6, "the rest": 23}}, "ground_state": {"method": "r²SCAN+rVV10", "program": "our DFT code", "energy_above_hull_meV_per_atom": 47, "magnetic_order": "none"}, "notes_on_the_results": {"notes": ["Part of Pb 6p lies far down, among the s bands, which pull its lower mark down to −13.6 eV, and can pull its centre too, which comes out at −3.65 eV, so neither is given as a value.", "The highest energy at which Cs 5p holds most of the states is −6.68 eV, and the next band begins 4.10 eV above that. The highest energy at which Ba 5p holds most of the states is −11.33 eV, and the next band begins 4.35 eV above that."]}, "run_times": {"this_property": ["Our DFT code, r²SCAN+rVV10 single point with density of states, 2 runs (20 atoms, 36 k-points, 245-point k-mesh for the density of states): 37 to 74 s each on 16 vCPUs.", "Of these, the runs added for the analysis of the shells (methods run: r²SCAN+rVV10) used 9.9 vCPU-minutes.", "Of these, the runs added for the analysis of the band edges (methods run: r²SCAN+rVV10) used 20 vCPU-minutes.", "A calculation may also rest on runs that weren't added for it."]}}